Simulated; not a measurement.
{"formula": "Cs2NaNpBr6", "space_group": "Fm-3m", "property": "band gap", "method": {"name": "HSE06, without phonons or spin–orbit coupling", "program": "dft", "known_error": "We have no test on such magnets, and in our tests on four magnetic dioxides of actinides HSE06 missed the measured gap by 0.3 eV on average."}, "notes": ["The least direct gap is taken within one spin.", "Spin–orbit coupling, which is left out, splits a partly filled f shell, and may change this gap markedly.", "The remaining notes are on the crystal's structure and ground state.", "A partly filled 5f shell has several states in r²SCAN, and a calculation can end in one that is up to 0.1 eV per atom above the lowest, with another gap and another ranking of the magnetic orders.", "The ground state's moments on neptunium are the spins alone, without the orbital moments that spin–orbit coupling brings. The real moments on neptunium, and their order, may be quite different, or they may vanish.", "r²SCAN puts the filled 5f levels of neptunium too high and the empty ones too low, so the real gap may be much wider than r²SCAN's, as it was by 1.5 to 2 eV in our tests of three dioxides.", "r²SCAN+rVV10 can choose the wrong magnetic order, or give one to a crystal that really has none."], "caution": "The crystal's structure or ground state is in some doubt; see the notes after the results.", "values": {"band_gap_eV": 3.71, "gap_type": "indirect, but nearly direct", "valence_top_at": "Γ", "conduction_bottom_at": "L", "least_direct_gap_eV": 3.73, "least_direct_gap_at": "Γ", "band_gap_with_spin_orbit_eV": null}, "structure": {"cell": {"a": 11.389}, "sites": [["Cs", "8c", 0.25, 0.25, 0.25], ["Na", "4a", 0, 0, 0], ["Np", "4b", 0.5, 0.5, 0.5], ["Br", "24e", 0.2488, 0, 0]], "relaxed_in": "r²SCAN+rVV10", "starting_structure": "a calculated one from the Open Quantum Materials Database"}, "ground_state": {"method": "r²SCAN+rVV10", "program": "dft", "energy_above_hull_meV_per_atom": 17, "band_gap_eV": 1.88, "band_gap_with_spin_orbit_eV": 1.71, "magnetic_order": "ferromagnetic", "kind_of_order_is_decided_in_this_method": false}, "notes_on_the_results": {"notes": ["Both edges belong to the majority spin.", "HSE06 was started in more than one way, since it can stay in whichever state of an open shell it begins with.", "The run that is given began from a filling of the orbitals that a search in PBEsol+U had found, with a U on the d or f orbitals in its semilocal first stage alone.", "It ends 5.3 meV per atom below the state that HSE06 reaches from r²SCAN+rVV10's moments alone, on the same structure.", "HSE06 with spin–orbit coupling isn't set up here for magnets. The change that the coupling makes in r²SCAN+rVV10 would leave a gap of 3.54 eV, but what it does to this partly filled shell there needn't hold in HSE06.", "The remaining notes are on the crystal's structure and ground state.", "The magnetic order is undecided, since the lowest states are too close to rank with confidence.", "A distortion to a lower symmetry strains the crystal by up to 0.9% and shifts atoms by up to 0.02 Å, which is averaged out in the structure that is given."]}, "run_times": {"this_property": ["HSE06 single point with band energies, 2 runs (10 atoms, 3×3×3 k-mesh, bands at 4 k-points, spin-polarised): 2.3 min each on 16 vCPUs (Intel Xeon).", "PBEsol+U single point, 3 runs (10 atoms, 9 k-points, spin-polarised): 8 to 25 s each on 4 vCPUs, summing to 44 s.", "PBEsol+U search for the lowest filling of the orbitals (10 atoms, 9 k-points, spin-polarised, light settings): 27 s on 4 vCPUs (Intel Xeon).", "Together these used 78 vCPU-minutes."]}}